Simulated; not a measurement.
{"formula": "Ta2Pd4Pt", "space_group": "C2/m", "property": "optical response and colour of a metal", "method": {"name": "r²SCAN", "program": "dft", "known_error": "In our tests on 21 metals, its reflectance near 633 nm missed the measured one by 4 percentage points in the median, but by 19 to 28 in copper, TiN and AuAl₂, and in an earlier test by 38 in VN."}, "notes": ["The spectrum is that of independent particles, without local fields or spin–orbit coupling. The free electrons' damping isn't calculated, but taken as 0.1 eV. The transitions between bands are smeared by 0.1 eV, and their lifetimes, which would smooth peaks and dips, are left out.", "A reflectance is a flat surface's at normal incidence, and the colour is that of its mirror reflection in daylight. They and ε are means over polarisations. The film is free-standing and has that mean ε, and the sunlight is AM1.5G. The sphere is far smaller than the wavelength, and a value for a range is a mean over photon energy.", "The lowest plasmon is taken as the first energy at which ε₁ rises through zero with an ε₂ under 2, or under 5 if that zero is sharp. The strongest peak of energy loss can lie far higher. Over 8 eV ε₁ often grazes zero, so the plasmon can be many eV wide, and another zero could have counted. Its energy hasn't been tested against measurement."], "values": {"unscreened_plasma_energy_of_free_electrons_eV": 3.53, "least_unscreened_plasma_energy_over_polarisations_eV": 2.7, "polarisation_of_plasmon_and_onset": "in the direction in which the crystal conducts best", "lowest_plasmon_eV": 22.74, "interband_onset_eV": null, "reflectance_percent": {"450 nm": 54, "550 nm": 50, "633 nm": 51, "650 nm": 51}, "permittivity_at_633_nm": {"ε1": 14, "ε2": 24}, "interband_ε2": {"0.5 eV": 28, "0.75 eV": 27, "1 eV": 23, "1.25 eV": 24, "1.5 eV": 24, "2 eV": 24, "3 eV": 26, "5 eV": 11}, "colour_CIELAB": {"L*": 76, "a*": 2, "b*": -3, "C*": 4}, "sunlight_absorbed_by_an_opaque_piece_percent": 47, "daylight_through_a_10_nm_film_percent": 18, "width_of_hyperbolic_range_eV": 0.0, "absorption_of_a_small_sphere_in_water_um2_per_um3": {"400 to 700 nm": 7.5, "700 to 1350 nm": 3.9}, "mean_interband_ε2_from_800_to_2500_nm": 25}, "structure": {"cell": {"a": 9.013, "b": 3.786, "c": 6.39, "beta": 96.21}, "sites": [["Ta", "4i", 0.4225, 0, 0.2727], ["Pd", "4i", 0.1372, 0, 0.4305], ["Pd", "4i", 0.2856, 0, 0.8566], ["Pt", "2a", 0, 0, 0]], "relaxed_in": "r²SCAN", "starting_structure": "a calculated one from the Alexandria database"}, "ground_state": {"method": "r²SCAN", "program": "dft", "energy_above_hull_meV_per_atom": 45, "magnetic_order": "none"}, "notes_on_the_results": {"notes": ["The free electrons' plasma energy is 3.53 eV (4.2 along b, 3.5 at 17° from c and 2.7 at 11° from a). The plasmon is given for light polarised in the direction in which the crystal conducts best. That polarisation's ε₁ first rises through zero at 0.88 eV, but with an ε₂ of 30 that is too damped to count as a plasmon. The lowest zero that is sharp, or has little loss, is the plasmon at 22.74 eV.", "Up to 8 eV, the mean ε₂ of the transitions between bands has a local peak of 29 at 3.2 eV. For light polarised in the direction in which the crystal conducts best, the ε₂ of the transitions between bands is already over 1 at 0.3 eV, the lowest energy that is looked at, so no onset is given. A clear window, in which it stays under 1 just above the plasmon, is looked for only where the plasmon lies under 5 eV.", "At 633 nm, depending on the polarisation, the reflectance runs from 48 to 56%, a contrast of 7 points by the unrounded values.", "The absorption of a small sphere of it in water has no strong, clear peak between 0.5 and 5 eV, but rises to 48 μm² per μm³ by 5 eV. The sphere's plasmon needs ε₁ near −3.5 and a small ε₂.", "From 0.40 eV to 0.88 eV, ε₁ is negative for one polarisation and positive for another, and that is the widest of several such stretches. But to count as hyperbolic it has to be larger in size than ε₂ in both, and no such range is 0.05 eV wide. Within that stretch it comes nearest at 0.53 eV, where ε is −25 + 42i along b and 16 + 28i at 19° from a."]}, "run_times": {"this_property": ["r²SCAN single point with independent-particle optics (7 atoms, 576 k-points, 128 bands, k·p interpolation between the k-points): 1.8 min on 4 vCPUs (AMD EPYC)."]}}